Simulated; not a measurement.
{"formula": "Zr5Al3C", "space_group": "P6_3/mcm", "property": "shifts of the vibrations at Γ with pressure", "method": {"name": "harmonic modes at Γ, from force constants by perturbation theory in r²SCAN, in cells with 2% less and more volume, with the shape and atoms relaxed", "program": "The DFT code, with our own scripts for the modes and their slopes", "known_error": "In our only test on a metal, Sb, the slope was nearly twice the measured one, while in 14 insulators without moments, half of 62 measured slopes, all under 10 cm⁻¹ per GPa, were met within 0.4."}, "notes": ["A Grüneisen parameter is −d ln ν/d ln V, and a slope is that times the frequency over the bulk modulus, both at zero pressure and 0 K.", "In our tests, two codes' Grüneisen parameters differed by up to 0.15 for lines above 170 cm⁻¹, and mostly by up to 0.4 for those from 90 to 150, and none under 90 was compared. For a line near 90 cm⁻¹ that pressure softens fast, they were −5.9 and −4.4.", "The k-points can move a metal's low modes far: in our tests a denser mesh raised one by half in one metal, and made a large imaginary one real in another."], "caution": "Some of these results are doubtful; see the notes after them.", "structure": {"cell": {"a": 8.317, "c": 5.628}, "sites": [["Zr", "4d", "1/3", "2/3", 0], ["Zr", "6g", 0.223, 0, 0.25], ["Al", "6g", 0.5992, 0, 0.25], ["C", "2b", 0, 0, 0]], "relaxed_in": "r²SCAN", "starting_structure": "a calculated one from the Materials Project"}, "values": {"highest_mode_slope_cm-1_per_GPa": 4.2, "highest_mode_gruneisen_parameter": 0.69, "least_gruneisen_parameter_of_modes_from_50_cm-1": -0.6, "modes": [{"frequency_cm-1": 51, "symmetry": "E1g", "allowed_in": "Raman", "gruneisen_parameter": 1.9, "slope_cm-1_per_GPa": 0.9, "kinetic_energy_and_motion": "Zr 66%, Al 34%"}, {"frequency_cm-1": 115, "symmetry": "A2u", "allowed_in": "infrared", "gruneisen_parameter": 2.5, "slope_cm-1_per_GPa": 2.7, "kinetic_energy_and_motion": "Zr 90%"}, {"frequency_cm-1": 121, "symmetry": "E2g", "allowed_in": "Raman", "gruneisen_parameter": 1.1, "slope_cm-1_per_GPa": 1.2, "kinetic_energy_and_motion": "Zr 87%"}, {"frequency_cm-1": 124, "symmetry": "E1u", "allowed_in": "infrared", "gruneisen_parameter": 1.4, "slope_cm-1_per_GPa": 1.6, "kinetic_energy_and_motion": "Zr 90%"}, {"frequency_cm-1": 139, "symmetry": "A2g", "allowed_in": "neither Raman nor infrared", "gruneisen_parameter": 0.3, "slope_cm-1_per_GPa": 0.3, "kinetic_energy_and_motion": "Zr 92%"}, {"frequency_cm-1": 141, "symmetry": "B1g", "allowed_in": "neither Raman nor infrared", "gruneisen_parameter": 1.2, "slope_cm-1_per_GPa": 1.5, "kinetic_energy_and_motion": "Zr 100%"}, {"frequency_cm-1": 143, "symmetry": "E1g", "allowed_in": "Raman", "gruneisen_parameter": 1.7, "slope_cm-1_per_GPa": 2.3, "kinetic_energy_and_motion": "Zr 99%"}, {"frequency_cm-1": 144, "symmetry": "E2u", "allowed_in": "neither Raman nor infrared", "gruneisen_parameter": 1.1, "slope_cm-1_per_GPa": 1.5, "kinetic_energy_and_motion": "Zr 89%"}, {"frequency_cm-1": 167, "symmetry": "E2g", "allowed_in": "Raman", "gruneisen_parameter": 1.7, "slope_cm-1_per_GPa": 2.7, "kinetic_energy_and_motion": "Zr 97%"}, {"frequency_cm-1": 171, "symmetry": "E2g", "allowed_in": "Raman", "gruneisen_parameter": 1.38, "slope_cm-1_per_GPa": 2.2, "kinetic_energy_and_motion": "Zr 91%"}, {"frequency_cm-1": 173, "symmetry": "E2u", "allowed_in": "neither Raman nor infrared", "gruneisen_parameter": 1.05, "slope_cm-1_per_GPa": 1.7, "kinetic_energy_and_motion": "Zr 98%"}, {"frequency_cm-1": 187, "symmetry": "E1u", "allowed_in": "infrared", "gruneisen_parameter": 1.22, "slope_cm-1_per_GPa": 2.1, "kinetic_energy_and_motion": "Zr 92%"}, {"frequency_cm-1": 187, "symmetry": "B2g", "allowed_in": "neither Raman nor infrared", "gruneisen_parameter": 0.82, "slope_cm-1_per_GPa": 1.4, "kinetic_energy_and_motion": "Al 68%, Zr 32%"}, {"frequency_cm-1": 187, "symmetry": "B2u", "allowed_in": "neither Raman nor infrared", "gruneisen_parameter": 1.32, "slope_cm-1_per_GPa": 2.3, "kinetic_energy_and_motion": "Zr 96%"}, {"frequency_cm-1": 187, "symmetry": "B1u", "allowed_in": "neither Raman nor infrared", "gruneisen_parameter": -0.1, "slope_cm-1_per_GPa": -0.2, "kinetic_energy_and_motion": "Zr 95%"}, {"frequency_cm-1": 194, "symmetry": "A2g", "allowed_in": "neither Raman nor infrared", "gruneisen_parameter": -0.57, "slope_cm-1_per_GPa": -1.0, "kinetic_energy_and_motion": "Zr 95%"}, {"frequency_cm-1": 211, "symmetry": "B1u", "allowed_in": "neither Raman nor infrared", "gruneisen_parameter": -0.6, "slope_cm-1_per_GPa": -1.2, "kinetic_energy_and_motion": "Zr 99%"}, {"frequency_cm-1": 219, "symmetry": "B2g", "allowed_in": "neither Raman nor infrared", "gruneisen_parameter": 2.31, "slope_cm-1_per_GPa": 4.7, "kinetic_energy_and_motion": "Zr 68%, Al 32%"}, {"frequency_cm-1": 221, "symmetry": "E2u", "allowed_in": "neither Raman nor infrared", "gruneisen_parameter": 1.86, "slope_cm-1_per_GPa": 3.8, "kinetic_energy_and_motion": "Al 90%"}, {"frequency_cm-1": 222, "symmetry": "A1g", "allowed_in": "Raman", "gruneisen_parameter": 0.48, "slope_cm-1_per_GPa": 1.0, "kinetic_energy_and_motion": "Zr 87%"}, {"frequency_cm-1": 227, "symmetry": "E1g", "allowed_in": "Raman", "gruneisen_parameter": 1.66, "slope_cm-1_per_GPa": 3.5, "kinetic_energy_and_motion": "Al 65%, Zr 35%"}, {"frequency_cm-1": 238, "symmetry": "A2u", "allowed_in": "infrared", "gruneisen_parameter": 1.09, "slope_cm-1_per_GPa": 2.4, "kinetic_energy_and_motion": "Al 76%, Zr 24%"}, {"frequency_cm-1": 267, "symmetry": "B1u", "allowed_in": "neither Raman nor infrared", "gruneisen_parameter": 1.35, "slope_cm-1_per_GPa": 3.4, "kinetic_energy_and_motion": "Al 96%"}, {"frequency_cm-1": 270, "symmetry": "E1u", "allowed_in": "infrared", "gruneisen_parameter": 1.53, "slope_cm-1_per_GPa": 3.9, "kinetic_energy_and_motion": "Al 84%"}, {"frequency_cm-1": 271, "symmetry": "A1g", "allowed_in": "Raman", "gruneisen_parameter": 1.37, "slope_cm-1_per_GPa": 3.5, "kinetic_energy_and_motion": "Al 87%"}, {"frequency_cm-1": 291, "symmetry": "E2g", "allowed_in": "Raman", "gruneisen_parameter": 1.41, "slope_cm-1_per_GPa": 3.8, "kinetic_energy_and_motion": "Al 79%, Zr 21%"}, {"frequency_cm-1": 311, "symmetry": "E2g", "allowed_in": "Raman", "gruneisen_parameter": 1.36, "slope_cm-1_per_GPa": 3.9, "kinetic_energy_and_motion": "Al 96%"}, {"frequency_cm-1": 311, "symmetry": "B2u", "allowed_in": "neither Raman nor infrared", "gruneisen_parameter": 1.26, "slope_cm-1_per_GPa": 3.6, "kinetic_energy_and_motion": "Al 96%"}, {"frequency_cm-1": 315, "symmetry": "E1u", "allowed_in": "infrared", "gruneisen_parameter": 1.32, "slope_cm-1_per_GPa": 3.9, "kinetic_energy_and_motion": "Al 85%, Zr 15%"}, {"frequency_cm-1": 323, "symmetry": "A2g", "allowed_in": "neither Raman nor infrared", "gruneisen_parameter": 1.28, "slope_cm-1_per_GPa": 3.9, "kinetic_energy_and_motion": "Al 87%"}, {"frequency_cm-1": 412, "symmetry": "A2u", "allowed_in": "infrared", "gruneisen_parameter": 1.36, "slope_cm-1_per_GPa": 5.2, "kinetic_energy_and_motion": "C 97%; stretches Zr–C"}, {"frequency_cm-1": 474, "symmetry": "E2u", "allowed_in": "neither Raman nor infrared", "gruneisen_parameter": 0.99, "slope_cm-1_per_GPa": 4.4, "kinetic_energy_and_motion": "C 96%; stretches Zr–C"}, {"frequency_cm-1": 480, "symmetry": "E1u", "allowed_in": "infrared", "gruneisen_parameter": 0.95, "slope_cm-1_per_GPa": 4.2, "kinetic_energy_and_motion": "C 93%; stretches Zr–C"}, {"frequency_cm-1": 658, "symmetry": "B1u", "allowed_in": "neither Raman nor infrared", "gruneisen_parameter": 0.69, "slope_cm-1_per_GPa": 4.2, "kinetic_energy_and_motion": "C 99%; stretches Zr–C"}], "bulk_modulus_GPa": 107, "percent_change_of_axes_for_1_percent_of_volume": {"a": 0.27, "c": 0.47}}, "ground_state": {"method": "r²SCAN", "program": "dft", "energy_above_hull_meV_per_atom": 61, "magnetic_order": "none"}, "notes_on_the_results": {"notes": ["In frozen waves, with the same functional and other k-points, the mode nearest to the one at 51 cm⁻¹ lies at 23, so that frequency is doubtful.", "If it's really a metal, free electrons largely hide the infrared lines.", "Its harmonic spectrum, by frozen waves, leaves it unsettled whether any mode is imaginary. The lowest came out at 7i cm⁻¹ at L."]}, "run_times": {"this_property": ["r²SCAN relaxation in a fixed cell, 7 runs (18 atoms, 324 k-points): from 12 s (1 step) to 28 s (4 steps) on 16 vCPUs (AMD EPYC), summing to 2.1 min.", "r²SCAN DFPT Γ-point phonons with their ground state, 3 runs (18 atoms, 324 k-points): 15 to 20 min each on 16 vCPUs (AMD EPYC), summing to 54 min.", "Together these used 15 vCPU-hours."]}}